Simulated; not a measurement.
{"film": "amorphous In–Ga–Zn oxide (In:Ga:Zn = 2:3:1)", "defect": "an oxygen vacancy", "method": "Plane-wave PAW DFT in VASP 6.6.1, with the potentials In_d, Ga_d_GW, Zn, O and H, at 450 eV, in a periodic amorphous cell of about 72 metal atoms, made self-consistent at the one k-point (¼, ¼, ¼). Each run begins with a rough one in PBEsol, which in a charged cell gives a BRMIX warning, as it starts from neutral atoms. Every run is a single point at a structure that r²SCAN relaxed in our DFT code, in a cell that a learned potential had quenched. A defect's structure is a minimum from a search about one site. It needn't be the lowest there, nor its charge the stable one. The cell has one defect for about 100 O, and a uniform background cancels any charge. Its O are matched to the perfect film's by the least movement, which also names any vacant site, and a distance from the defect is from the nearest of that site and its H. The O K edge is the absorption of X-rays by one O's 1s electron, in the dipole approximation, as the mean of three polarisations. The cell is made self-consistent, without spin, with a whole 1s electron or half of one taken from that O and from the cell, in the meta-GGA r²SCAN or LAK. With that density held, the empty levels are found at four special k-points. A line's energy is its level, plus the cost in total energy of the whole hole in the same functional, plus one constant for each method, which puts crystalline ZnO's highest peak at 537.6 eV, the median of seven published spectra, which span 1.1 eV. Lines are Gaussians, 1 eV wide at half height, and there are no vibrations or excitations of a second electron. Everything is for 528 to 548 eV. The edge is where the cross-section first reaches 0.25 Mb, the mean energy is weighted by it, and a peak is a maximum that stands out by 3% of the highest. An initial-state shift is the depth of r²SCAN's 1s level with no hole, less the mean in the perfect cell. For that, the levels of the half of the atoms that lie furthest from the defect are aligned with the perfect cell's. The O is the hydroxyl's, or at a vacancy the one within 4 Å whose level the vacancy changes most, up or down. It's compared with the O at the same site of the perfect film. A film's spectrum would be the mean over all its O. The initial-state shifts aren't corrected for the charged defect's periodic images or background. In, Ga and Zn count as bonded to O within 2.65, 2.35 and 2.5 Å, and to H within 2.45, 2.2 and 2.25, and H to O within 1.3.", "film's_making": "The film is modelled by 8 cubic, periodic and stoichiometric cells of 174 atoms, with no surface and no hydrogen of their own. A learned potential cooled each from a melt, at 10 K/ps from 1,900 to 700 K, at no pressure. r²SCAN relaxed the cells to zero pressure, though a cube keeps a shear stress of about 1 GPa, and aged them: it put a vacancy (neutral, and +2) or a proton at each O, or a hydride beside each metal atom, relaxed, undid that and relaxed again, and kept any form that was over 0.04 eV lower with no O–O or metal–metal bond. A wider search can still find lower ones. A sputtered or ALD film isn't made so, and its structure may differ.", "known_errors": "At three sites in r²SCAN with a whole hole, a 3×3×3 mesh in place of the four k-points changed the cross-section by 1% on average, and moved the edge and peaks by at most 0.1 eV, though a faint peak can come or go. No larger cell was tried, and no second code has repeated a spectrum.", "lab_check": "Six measured peaks of crystalline β-Ga₂O₃, In₂O₃ and Mg(OH)₂ were compared with our nearest ones. On the scale that we had fixed beforehand, from the highest peaks of ZnO and MgO, r²SCAN's with a whole hole were 1.0 eV off on average, or 30% of the peaks' spacing, which misses our bar of 15%. That matched different peaks of MgO, so after seeing the spectra we set the scale here on ZnO alone. On it the miss is 0.5 eV (15%) with a whole hole in either functional, which is no fresh test. Half a hole does as well on the oxides, but gives no separate first peak in the hydroxide. The heights weren't checked, and we found no measured spectrum of a film like these or of a defect.", "series": "O K edges: oxygen vacancies in amorphous In–Ga–Zn oxide (In:Ga:Zn = 2:3:1)", "cell": {"name": "cell 5, site 98", "atoms_with_no_defect": "In24 Ga36 Zn12 O102", "side_Å": 12.95, "film's_density_g/cm³": 5.81}, "charge": "+2", "metals_about_the_vacant_site_in_the_perfect_film": "In4", "atoms_within_4_Å_of_the_defect_or_described_below,_by_their_numbers_in_this_cell,_xyz_in_Å": "the vacant site: 0.00 0.00 0.00; In 11: 0.77 1.61 -1.20; O 82: -0.99 -1.93 -0.85; O 147: 1.76 1.34 0.72; In 8: -1.07 -0.62 2.07; O 79: -0.17 0.00 -2.41; O 164: 1.00 -1.33 1.94; In 23: -2.20 -0.24 -1.36; O 144: -2.57 0.00 0.73; Ga 37: 0.42 -1.82 -2.00; O 154: -0.57 2.75 -0.15; In 22: 2.62 -0.88 0.65; O 98: 2.05 -1.86 -1.17; O 125: -0.91 1.43 2.65; In 3: 0.28 2.85 1.72; O 101: 2.52 1.12 -2.17; O 99: -1.32 -2.68 1.87; O 162: -2.75 1.78 -1.76; Ga 26: -1.33 -3.56 -0.06", "O": "atom 79", "is": "the most changed O within 4 Å", "neighbours_(and_how_many_O_each_metal_has)": "Ga at 1.96 Å (4 O), In at 2.22 Å (5 O), In at 2.27 Å (5 O), In at 2.30 Å (6 O)", "from_the_defect_Å": 2.42, "in_the_perfect_film": "Ga at 1.91 Å (4 O), In at 2.14 Å (5 O), In at 2.38 Å (6 O), In at 2.39 Å (6 O)", "moved_from_there_Å": 0.29, "initial-state_shift_in_r²SCAN_eV": 0.99, "of_which_the_change_from_the_perfect_film_eV": 0.86, "absorption_in_the_perfect_film": {"cross-section_in_Mb_at_every_0.5_eV_from_528_eV": {"r²SCAN, whole hole": "0.00 0.00 0.00 0.00 0.00 0.01 0.03 0.12 0.34 0.82 1.29 1.38 1.17 0.80 0.52 0.48 0.51 0.52 0.56 0.58 0.58 0.61 0.66 0.65 0.58 0.51 0.51 0.55 0.53 0.45 0.41 0.37 0.32 0.31 0.31 0.31 0.33 0.35 0.37 0.37 0.37", "r²SCAN, half a hole": "0.00 0.00 0.00 0.00 0.00 0.02 0.07 0.15 0.34 0.69 1.10 1.41 1.36 1.02 0.79 0.70 0.63 0.63 0.65 0.66 0.71 0.76 0.80 0.78 0.67 0.63 0.70 0.71 0.63 0.57 0.51 0.43 0.40 0.37 0.35 0.37 0.39 0.41 0.41 0.41 0.39", "LAK, whole hole": "0.00 0.00 0.00 0.00 0.00 0.01 0.04 0.15 0.41 0.90 1.26 1.27 1.10 0.77 0.51 0.49 0.53 0.52 0.53 0.53 0.54 0.57 0.61 0.61 0.55 0.50 0.50 0.55 0.53 0.44 0.40 0.36 0.33 0.31 0.30 0.31 0.33 0.35 0.36 0.36 0.35"}, "peaks_in_eV_(and_Mb)": {"r²SCAN, whole hole": "533.3 (1.39), 539.2 (0.67), 541.6 (0.55)", "r²SCAN, half a hole": "533.7 (1.44), 539.1 (0.81), 541.3 (0.72)", "LAK, whole hole": "533.2 (1.30), 539.3 (0.62), 541.6 (0.55)"}, "edge_eV": {"r²SCAN, whole hole": 531.84, "r²SCAN, half a hole": 531.81, "LAK, whole hole": 531.74}, "mean_energy_eV": {"r²SCAN, whole hole": 538.31, "r²SCAN, half a hole": 538.49, "LAK, whole hole": 538.28}}, "absorption_with_the_defect": {"cross-section_in_Mb_at_every_0.5_eV_from_528_eV": {"r²SCAN, whole hole": "0.00 0.00 0.00 0.00 0.00 0.00 0.01 0.06 0.26 0.80 1.46 1.66 1.29 0.88 0.62 0.50 0.46 0.53 0.58 0.59 0.57 0.51 0.49 0.50 0.47 0.44 0.44 0.41 0.37 0.37 0.40 0.44 0.44 0.39 0.37 0.36 0.37 0.41 0.45 0.45 0.40", "r²SCAN, half a hole": "0.00 0.00 0.00 0.00 0.00 0.01 0.04 0.12 0.30 0.70 1.31 1.63 1.50 1.19 0.88 0.70 0.68 0.71 0.72 0.74 0.68 0.66 0.65 0.59 0.53 0.55 0.55 0.48 0.45 0.46 0.49 0.50 0.48 0.45 0.44 0.40 0.44 0.50 0.50 0.45 0.42", "LAK, whole hole": "0.00 0.00 0.00 0.00 0.00 0.00 0.02 0.08 0.35 0.94 1.51 1.53 1.15 0.82 0.60 0.48 0.46 0.54 0.59 0.57 0.53 0.46 0.45 0.47 0.44 0.42 0.42 0.40 0.37 0.38 0.40 0.43 0.42 0.37 0.35 0.36 0.37 0.42 0.46 0.44 0.38"}, "peaks_in_eV_(and_Mb)": {"r²SCAN, whole hole": "533.4 (1.68), 537.6 (0.59), 543.7 (0.44), 547.1 (0.46)", "r²SCAN, half a hole": "533.5 (1.63), 537.4 (0.74), 543.4 (0.51), 546.8 (0.51)", "LAK, whole hole": "533.2 (1.60), 537.0 (0.59), 543.7 (0.44), 547.0 (0.46)"}, "edge_eV": {"r²SCAN, whole hole": 531.98, "r²SCAN, half a hole": 531.9, "LAK, whole hole": 531.88}, "mean_energy_eV": {"r²SCAN, whole hole": 538.33, "r²SCAN, half a hole": 538.4, "LAK, whole hole": 538.29}}, "change_from_the_perfect_film_eV": {"edge": {"r²SCAN, whole hole": 0.14, "r²SCAN, half a hole": 0.09, "LAK, whole hole": 0.14}, "mean energy": {"r²SCAN, whole hole": 0.02, "r²SCAN, half a hole": -0.09, "LAK, whole hole": 0.01}}, "run_times": ["r²SCAN ground state, with core levels and field gradients, in VASP, 2 runs (173 to 174 atoms): 768 to 821 s each on 16 vCPUs (AMD EPYC, Intel Xeon).", "r²SCAN single point with a core hole, and its absorption at that density, in VASP, 2 runs (173 to 174 atoms): 2,129 to 2,352 s each on 16 vCPUs (Intel Xeon).", "r²SCAN single point with half a core hole, and its absorption at that density, in VASP, 2 runs (173 to 174 atoms): 2,165 to 2,348 s each on 16 vCPUs (AMD EPYC).", "LAK single point with a core hole, and its absorption at that density, in VASP, 2 runs (173 to 174 atoms): 2,640 to 2,723 s each on 16 vCPUs (AMD EPYC, Intel Xeon).", "LAK ground state, with core levels and field gradients, in VASP, 2 runs (173 to 174 atoms): 745 to 1,080 s each on 16 vCPUs (AMD EPYC)."]}